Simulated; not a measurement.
{"formula": "VMo2Al", "space_group": "P4_2/mmc", "property": "orbital make-up of the electronic states", "method": {"name": "r²SCAN, with Löwdin's projections of the states", "program": "our DFT code", "known_error": "In our tests on 61 crystals, our DFT code and VASP agreed within 0.05 eV on a centre and 1 point on a share nine times in ten, but another choice of orbitals often changes a share by 10 to 60% of itself, and typically moves a centre by 0.1 eV, or by 0.3 for an early metal's d and 0.7 for a metal's p."}, "notes": ["Our DFT code projects the states on free atoms' orbitals, made orthogonal by Löwdin's method, and our own script averages over energy, so counts and shares are approximate.", "A shell's centre is the mean energy of the middle 80% of its filled states, over all its element's atoms, and its marks are the means around their 10% and 90% points. Its count includes its share of the bonds, so a formally empty shell has one too.", "Energies are from the Fermi level, and states are counted down to −17 eV. A shell may have gaps between its marks, so its centre is a mean and needn't be a level. Weight in a distant band can pull a mark far out, and the centre too.", "Densities of states are of both spins, and are converged to about 5%, except beside narrow peaks and in dips. Those at the Fermi level are averaged over about 0.1 eV, so beside a steep edge they take in its tail.", "The rest of the states lies in shells that aren't named, such as most elements' outer s, or in no orbital, as between the atoms. Most metals' empty p shells aren't projected on, so their neighbours' counts and shares take in part of that weight."], "structure": {"cell": {"a": 4.924, "c": 4.846}, "sites": [["V", "2e", 0, 0, 0.25], ["Mo", "4k", 0.2482, 0.5, 0.5], ["Al", "2c", 0, 0.5, 0]], "relaxed_in": "r²SCAN", "starting_structure": "a calculated one from the Open Quantum Materials Database"}, "values": {"filled_shells": {"V 3d": {"electrons_per_atom": 3.9, "centre_eV": -1.33, "lower_mark_eV": -3.2, "upper_mark_eV": -0.2}, "Mo 4d": {"electrons_per_atom": 5.3, "centre_eV": -2.3, "lower_mark_eV": -4.4, "upper_mark_eV": -0.5}, "Al 3p": {"electrons_per_atom": 2.3, "centre_eV": -2.76, "lower_mark_eV": -4.7, "upper_mark_eV": -0.7}}, "states_at_the_fermi_level_per_eV_per_atom": 0.57, "mean_states_per_eV_per_atom_in_ranges_from_the_fermi_level": {"−1.5 to 0 eV": 1.07, "−0.3 to 0 eV": 0.98, "0 to 0.3 eV": 0.33, "0 to 1.5 eV": 0.51}, "shares_at_the_fermi_level_percent": {"V 3d": 52, "Mo 4d": 32, "Al 3p": 7, "the rest": 8}, "states_at_the_fermi_level_per_eV_per_atom_of_its_element": {"V 3d": 1.19, "Mo 4d": 0.36, "Al 3p": 0.17}}, "ground_state": {"method": "r²SCAN", "program": "our DFT code", "energy_above_hull_meV_per_atom": 25, "magnetic_order": "none"}, "notes_on_the_results": {"notes": ["Within 1.5 eV of the Fermi level the density of states, per eV and atom and averaged over about 0.1 eV, is highest (1.51) at −0.45 eV. It stays above half of that from −2.58 to −0.08 eV, which reaches beyond those 1.5 eV. Within 1.5 eV of the Fermi level it is lowest (0.31) at +0.20 eV.", "The remaining notes are on the crystal's structure and ground state.", "Another structure of this formula, one from OQMD in space group Ama2, lies 19 meV per atom below the crystal."]}, "run_times": {"this_property": ["Our DFT code, r²SCAN single point with density of states (8 atoms, 392 k-points, 2,366-point k-mesh for the density of states): 34 s on 4 vCPUs (Intel Xeon)."]}}